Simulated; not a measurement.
{"formula": "AgSO4", "space_group": "P-1", "property": "lattice thermal conductivity", "of": {"temperature_K": 300}, "method": {"name": "the phonons' Boltzmann equation with three-phonon, four-phonon and isotope scattering but none by spins, and wave-like tunnelling between branches, on forces from r²SCAN", "program": "The DFT code, and phono3py 4.13, with our own scripts for the force constants, the four-phonon rates and the isotopes' scattering", "known_error": "In our test of r²SCAN near 300 K on 44 crystals that are bonded in three dimensions, it lay typically 13% above single crystals' measured values and 50% above polycrystals', and one in ten was off by a factor of 2. None of those was a metal or a magnet, or held hydrogen. Our first tests had four-phonon rates from the quartic constants alone. With this record's method, on r²SCAN's or r²SCAN+rVV10's forces from the DFT code, 68 crystals' conductivities near 300 K lay a median of 12% above their measured values, and missed them by a factor of 1.3 on average. Most of those have no molecular ion."}, "notes": ["The crystal is taken as perfectly ordered, and any mixing of its elements on one kind of site, as in a solid solution, would usually lower the conductivity, and greatly if their masses differ widely.", "The conductivity is a mean over directions, for the perfect lattice as it is at 0 K, whether or not that survives to this temperature.", "The force constants were fitted to the forces in 70 randomly displaced supercells, with Born charges found by perturbation theory with PBEsol+U, on the crystal as relaxed in that, with a U of 5 eV on Ag.", "The forces are those of the antiferromagnetic state that was calculated, at 0 K. Heat that the spins carry is left out, and so is their scattering of phonons. That scattering would lower the lattice's part, above all where the spins are disordered. In our test at 300 K, MnF₂, MnO and MnTe, and NiO and Fe₂O₃ with a U, came out at 0.7 to 1.4 times their measured conductivities, but Cr₂O₃ at 3.4 times.", "The strongest bonds set the cubic forces' share, which says little of a loosely held atom.", "The carriers' medians are weighted by the heat that each mode carries, and that of the free path needn't be the product of the other two. These medians follow whichever modes still carry the heat, so more scattering can raise them.", "The carriers' speed along a direction is only its part that way, and the figures that name no direction are of the mean.", "Branches are counted from the lowest at each wavevector.", "The phonons' mesh has 847 wavevectors, and a listed mode's share of the heat is that of all its equivalent wavevectors together. The modes nearest Γ also stand for the longer waves that the mesh misses, so their shares, and those of the lowest frequencies, depend on the mesh.", "Tunnelling between branches is in the conductivity, and is left out of the shares of the heat and of the medians.", "The grains' walls are taken to scatter every phonon. The values by axis within one grain have the bulk crystal's tunnelling.", "An element's sites are numbered in the order in which the structure lists them.", "The heat capacity and the diffusivity too are the vibrations' alone.", "Wavevectors q are in the reciprocal axes of the conventional cell.", "The remaining notes are on the crystal's structure and ground state.", "r²SCAN can choose the wrong magnetic order, or give one to a crystal that really has none."], "caution": "Some of these results are doubtful; see the notes after them.", "values": {"conductivity_W_per_m_K": 3.6, "conductivity_by_axis_W_per_m_K": {"a": 3.3, "b": 4.2, "c": 3.4}, "principal_conductivities_W_per_m_K": [1.8, 3.0, 6.0], "isotopically_pure_conductivity_W_per_m_K": 3.6, "conductivity_in_100_nm_grains_W_per_m_K": 2.9, "conductivity_by_axis_within_one_100_nm_grain_W_per_m_K": {"a": 2.7, "b": 3.4, "c": 2.8}, "frequency_below_which_heat_is_carried_in_100_nm_grains_cm-1": {"50%": 63, "90%": 215}, "percent_of_heat_by_the_lowest_three_branches_in_100_nm_grains": 53, "lattice_thermal_diffusivity_mm2_per_s": 1.8, "isochoric_heat_capacity_MJ_per_m3_K": 2.05, "heat_carriers": {"median_free_path_nm": 13, "median_speed_km_per_s": 2.3, "median_lifetime_ps": 6.2, "percent_of_heat_capacity_that_carries_half_the_heat": 2.5}, "heat_carriers_along_the_best_direction": {"median_speed_km_per_s": 2.4, "median_lifetime_ps": 5.5, "percent_of_heat_capacity_that_carries_half_the_heat": 1.6}, "heat_carriers_along_the_worst_direction": {"median_speed_km_per_s": 1.2, "median_lifetime_ps": 7.2, "percent_of_heat_capacity_that_carries_half_the_heat": 1.0}, "frequency_below_which_heat_is_carried_cm-1": {"50%": 53, "90%": 186}, "percent_of_heat_by_frequency_cm-1": {"0 to 50": 47, "50 to 100": 31, "100 to 150": 9, "150 to 200": 4, "200 to 250": 3, "250 to 300": 4, "over 300": 2}, "percent_of_heat_by_branch": {"1": 16, "2": 23, "3": 22, "4": 8, "5": 7, "6": 4, "7 to 36": 20}, "modes_that_carry_the_most_heat": [{"branch": 3, "at": "q = (0, 1/11, 0)", "equivalent_wavevectors": 2, "frequency_cm-1": 33, "speed_km_per_s": 5.7, "lifetime_ps": 18, "percent_of_heat": 1.9}, {"branch": 3, "at": "q = (0, 0, 1/7)", "equivalent_wavevectors": 2, "frequency_cm-1": 26, "speed_km_per_s": 5.4, "lifetime_ps": 21, "percent_of_heat": 1.8}, {"branch": 3, "at": "q = (1/11, 0, 0)", "equivalent_wavevectors": 2, "frequency_cm-1": 21, "speed_km_per_s": 3.2, "lifetime_ps": 38, "percent_of_heat": 1.4}, {"branch": 2, "at": "q = (0, 1/11, 1/7)", "equivalent_wavevectors": 2, "frequency_cm-1": 16, "speed_km_per_s": 3.0, "lifetime_ps": 42, "percent_of_heat": 1.2}, {"branch": 2, "at": "q = (1/11, 0, 1/7)", "equivalent_wavevectors": 2, "frequency_cm-1": 18, "speed_km_per_s": 3.1, "lifetime_ps": 39, "percent_of_heat": 1.1}, {"branch": 3, "at": "q = (1/11, 1/11, 0)", "equivalent_wavevectors": 2, "frequency_cm-1": 42, "speed_km_per_s": 5.6, "lifetime_ps": 9.8, "percent_of_heat": 1.0}, {"branch": 2, "at": "q = (1/11, 1/11, 1/7)", "equivalent_wavevectors": 2, "frequency_cm-1": 22, "speed_km_per_s": 3.5, "lifetime_ps": 25, "percent_of_heat": 1.0}, {"branch": 1, "at": "q = (1/11, 1/11, 0)", "equivalent_wavevectors": 2, "frequency_cm-1": 15, "speed_km_per_s": 2.7, "lifetime_ps": 38, "percent_of_heat": 0.9}], "heat_capacity_weighted_anharmonic_linewidth_percent_of_frequency": 2.3, "cubic_forces_at_classical_thermal_displacements_percent_of_harmonic": 14, "four_phonon_percent_of_heat_carrying_phonons_scattering": 14, "tunnelling_percent_of_conductivity": 7}, "structure": {"cell": {"a": 4.683, "b": 4.774, "c": 8.202, "alpha": 74.15, "beta": 84.31, "gamma": 68.44}, "sites": [["Ag", "1a", 0, 0, 0], ["Ag", "1f", 0.5, 0, 0.5], ["S", "2i", 0.0832, 0.6058, 0.7408], ["O", "2i", 0.0935, 0.2827, 0.7611], ["O", "2i", 0.2262, 0.6156, 0.8916], ["O", "2i", 0.2376, 0.1692, 0.2704], ["O", "2i", 0.2556, 0.6756, 0.5839]], "relaxed_in": "r²SCAN", "starting_structure": "a calculated one from the Materials Project"}, "ground_state": {"method": "r²SCAN", "program": "dft", "energy_above_hull_meV_per_atom": 0, "magnetic_order": "antiferromagnetic"}, "notes_on_the_results": {"notes": ["The isotopes' scattering is by Tamura's formula, with each atom's density of modes from our own sum over 27,777 wavevectors, in place of phono3py's widths.", "The four-phonon rates are our own sum of the golden rule. Beside the quartic constants, their amplitude has the cubic ones in second order, which cancel much of the quartic term where stiff bonds swing.", "Resonances, which the three-phonon rates already count, are subtracted from the four-phonon ones, and a rate that then falls below zero is set to zero.", "The direction of the lowest principal value lies 38° from the normal to b and c.", "The conductivity would be 17% higher without four-phonon scattering, and 1% lower in the relaxation-time approximation.", "Our own correction for the longest sound waves, which phono3py's mesh samples poorly, gives 9% of the conductivity.", "Tunnelling isn't calculated again for the mean values without four-phonon scattering, with one isotope of each element and in grains, but is held at 0.25 W/(m K).", "By the fitted force constants, the lowest optical mode at Γ is 67 cm⁻¹, with 83% of its kinetic energy on Ag (47% on Ag2 and 36% on Ag1) and 15% on O; and the lowest mode of the waves that double the cell, at q = (1/2, 1/2, 1/2), is 26 cm⁻¹, with 62% of its kinetic energy on Ag (36% on Ag2 and 27% on Ag1) and 34% on O (19% on O1). Under 40 cm⁻¹ the fit can be off by tens of cm⁻¹, and can hide a weak instability.", "The fitted force constants give no imaginary phonon.", "Its harmonic spectrum, by frozen waves, leaves it unsettled whether any mode is imaginary.", "The remaining notes are on the crystal's structure and ground state.", "Without a U, the gap in r²SCAN of a compound with moments on an open d shell can be several times too narrow."]}, "run_times": {"this_property": ["Drawing of randomly displaced supercells: 3 s on 4 vCPUs (Intel Xeon).", "r²SCAN single point, 74 runs (spin-polarised): from 17 s (72 atoms, 6 k-points) to 2.2 min (120 atoms, 12 k-points) on 16 vCPUs (AMD EPYC), summing to 56 min.", "PBEsol+U single point, 3 runs (24 atoms, spin-polarised): from 11 s (36 k-points) to 35 s (128 k-points) on 16 vCPUs (AMD EPYC), summing to 57 s.", "PBEsol+U single point, 2 runs (24 atoms, 16 k-points, spin-polarised, light settings): 12 to 13 s each on 4 vCPUs (AMD EPYC).", "PBEsol+U search for the lowest filling of the orbitals, 2 runs (24 atoms, 12 k-points, spin-polarised, light settings): 9 to 15 s each on 4 vCPUs (AMD EPYC).", "PBEsol+U relaxation (24 atoms, 60 k-points, spin-polarised, 8 steps): 40 s on 16 vCPUs (AMD EPYC).", "PBEsol+U single point with band energies, 2 runs (24 atoms, 128 k-points, spin-polarised): 27 s (bands at 45 k-points) and 64 s (bands at 214 k-points) on 16 vCPUs (AMD EPYC).", "PBEsol+U DFPT permittivity and Born charges with their ground state (24 atoms, 128 k-points, spin-polarised): 27 min on 32 vCPUs (AMD EPYC).", "phono3py and our own script, phonon Boltzmann transport with three-phonon scattering and randomly sampled four-phonon processes, after a fit of force constants to given forces (12 atoms, 847 three-phonon q-points): 15 min on 16 vCPUs (AMD EPYC).", "Together these used 34 vCPU-hours."]}}